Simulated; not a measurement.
{"material": "amorphous Hf₀.₆Si₀.₄O₂ on GaAs", "family": "amorphous insulators on silicon, germanium and other cubic channels", "design": {"channel": "GaAs", "host": "Hf", "guest": "Si", "share": 0.4, "nitrogen": 0}, "what": "one cell of amorphous Hf₀.₆Si₀.₄O₂", "formula": "Hf21O70Si14", "method": "Quenched from the melt with the learned potential PET-MAD, which also gave the vibrations, and relaxed with its cell in r²SCAN (our DFT code). The gap with vibrations is from one snapshot, so its difference from the gap at rest is noisy. A gap is at Γ. It passes over one filled level for every 20 anions, and up to as many empty ones that are spread over fewer than ten atoms. The optical permittivity is from r²SCAN in VASP.", "check_against_measurements": {"summary": "This method failed its check, against internal photoemission from one group on 12 channels and photoemission from seven groups on silicon. Between channels, a change in the insulator's conduction edge over the channel's valence edge was 0.68 eV off (root mean square), where 0.5 was allowed and predicting no change gives 0.70. A change of insulator was 0.69 eV off for electrons, against 0.64, and 0.87 for holes, against 0.92. Without silica, both were about twice as far off as predicting no change. Against internal photoemission, the conduction edges of insulators other than silica lay 0.5 eV too low on silicon, on average, and 0.5 eV too high on germanium. Barriers for holes were 0.7 eV too high on average, and Al₂O₃'s and HfO₂'s on silicon 0.9 to 2.3 eV too high. Nine of the alloy channels weren't compared, SiGe among them. The channel's gap, which the barrier for electrons subtracts, is unchecked, as are the density, the permittivity and the bonds.", "properties": {}}, "caveats": ["By our own rule, a cell is partly crystallised if its cations' strongest Bragg peak is over half a perfect crystal's. Glassy ones have 0.15 to 0.4 of it, and some lie between.", "The hybrid's gaps of these glasses can miss those of real films by about 2 eV either way. Silica's is 9.9 eV against a measured 8.9 (Afanas'ev and Stesmans, 2000)."], "quench_ps": 13.8, "partly_crystallised": false, "density_g_cm3": 5.526, "optical_permittivity_zz": 2.969, "gap_ev": {"r2scan": 4.824, "hse06": 5.925, "dielectric_dependent_pbe0": 7.53, "dielectric_dependent_pbe0_with_vibrations": 7.202}, "cations": {"Hf": {"anions_around": 5.762, "median_bond_angstrom": 2.086}, "Si": {"anions_around": 4.071, "median_bond_angstrom": 1.627}}, "largest_force_left_ev_angstrom": 0.03, "structure_from_learned_potential": {"lattice_angstrom": [[11.737, 0.0, 0.0], [0.0, 11.737, 0.0], [0.0, 0.0, 11.737]], "sites_fractional": [["O", 0.2634, 0.6489, 0.0311], ["O", 0.363, 0.6073, 0.8339], ["O", 0.967, 0.249, 0.6863], ["O", 0.509, 0.1981, 0.2211], ["O", 0.6439, 0.7806, 0.0771], ["O", 0.5043, 0.9974, 0.1265], ["O", 0.4447, 0.0373, 0.6506], ["Si", 0.179, 0.6189, 0.132], ["Si", 0.3082, 0.6899, 0.5824], ["O", 0.3285, 0.2226, 0.6955], ["Hf", 0.5074, 0.5598, 0.7386], ["O", 0.0895, 0.2763, 0.1381], ["O", 0.2626, 0.1671, 0.0523], ["Si", 0.1789, 0.699, 0.3708], ["Si", 0.4742, 0.0646, 0.2412], ["O", 0.4242, 0.3342, 0.0664], ["Hf", 0.1803, 0.0718, 0.925], ["O", 0.9566, 0.8478, 0.0123], ["O", 0.8938, 0.0169, 0.8981], ["O", 0.6229, 0.0175, 0.8619], ["Hf", 0.228, 0.5086, 0.7975], ["Hf", 0.5817, 0.9204, 0.0078], ["Hf", 0.7429, 0.1236, 0.9412], ["O", 0.6919, 0.5837, 0.1578], ["O", 0.5638, 0.6001, 0.3729], ["O", 0.3796, 0.3099, 0.496], ["Hf", 0.9431, 0.6314, 0.7994], ["O", 0.9152, 0.0481, 0.2585], ["O", 0.853, 0.7422, 0.1643], ["O", 0.0976, 0.6021, 0.8411], ["Hf", 0.8134, 0.5182, 0.5769], ["O", 0.2485, 0.2731, 0.2835], ["O", 0.5428, 0.27, 0.6634], ["O", 0.1807, 0.4806, 0.1641], ["Si", 0.0539, 0.3012, 0.7798], ["O", 0.2123, 0.0491, 0.6224], ["Hf", 0.7064, 0.3757, 0.762], ["O", 0.9144, 0.0944, 0.4852], ["O", 0.2345, 0.3978, 0.9225], ["Hf", 0.0659, 0.3797, 0.2721], ["O", 0.3916, 0.4349, 0.3123], ["O", 0.316, 0.0467, 0.8314], ["O", 0.2504, 0.8097, 0.6147], ["Si", 0.6486, 0.7007, 0.4167], ["Hf", 0.1934, 0.1179, 0.2089], ["Hf", 0.4192, 0.681, 0.9746], ["Hf", 0.2138, 0.9305, 0.5009], ["O", 0.9875, 0.2462, 0.36], ["O", 0.9939, 0.3644, 0.8883], ["O", 0.8296, 0.5006, 0.755], ["Si", 0.9812, 0.1025, 0.366], ["O", 0.2947, 0.6714, 0.4449], ["Hf", 0.5948, 0.1082, 0.7115], ["Si", 0.3195, 0.084, 0.6993], ["O", 0.7276, 0.205, 0.7877], ["O", 0.9473, 0.4228, 0.4936], ["O", 0.6128, 0.3856, 0.1488], ["O", 0.8771, 0.6356, 0.9625], ["O", 0.7708, 0.4006, 0.9602], ["O", 0.755, 0.638, 0.4785], ["O", 0.9357, 0.431, 0.1828], ["O", 0.0986, 0.9369, 0.862], ["Si", 0.7172, 0.7194, 0.1754], ["Hf", 0.9149, 0.0144, 0.0959], ["O", 0.445, 0.8407, 0.9524], ["O", 0.0906, 0.0344, 0.0887], ["O", 0.875, 0.1835, 0.0483], ["O", 0.1221, 0.3982, 0.7017], ["O", 0.687, 0.7656, 0.3002], ["O", 0.1144, 0.0603, 0.3608], ["Hf", 0.0912, 0.5121, 0.5424], ["Si", 0.3071, 0.3541, 0.3854], ["O", 0.4355, 0.6665, 0.6266], ["O", 0.4837, 0.5701, 0.0924], ["O", 0.0843, 0.6002, 0.3979], ["O", 0.964, 0.6026, 0.6226], ["O", 0.2208, 0.5884, 0.6317], ["O", 0.3896, 0.4349, 0.6929], ["Si", 0.9354, 0.7141, 0.0588], ["O", 0.0506, 0.6573, 0.103], ["O", 0.5911, 0.7981, 0.4937], ["Hf", 0.9161, 0.3485, 0.0362], ["O", 0.7447, 0.9951, 0.0606], ["Si", 0.5393, 0.2716, 0.1089], ["O", 0.6552, 0.0363, 0.5828], ["O", 0.5755, 0.4237, 0.8564], ["O", 0.9265, 0.801, 0.7936], ["O", 0.5491, 0.0225, 0.3475], ["O", 0.1844, 0.4056, 0.4297], ["Hf", 0.525, 0.5067, 0.2429], ["Hf", 0.9036, 0.2581, 0.5363], ["Si", 0.9685, 0.9014, 0.8761], ["Hf", 0.5285, 0.952, 0.4958], ["O", 0.3367, 0.0518, 0.2538], ["Hf", 0.258, 0.3397, 0.0713], ["O", 0.1282, 0.8215, 0.4006], ["O", 0.222, 0.6894, 0.2411], ["O", 0.1209, 0.1958, 0.8365], ["O", 0.5766, 0.6314, 0.8923], ["O", 0.6144, 0.2043, 0.0164], ["Hf", 0.6406, 0.5095, 0.0011], ["O", 0.3667, 0.9336, 0.4539], ["Si", 0.412, 0.3116, 0.6334], ["O", 0.6442, 0.5084, 0.6524], ["O", 0.7664, 0.3418, 0.5875]]}, "structure_after_r2scan": {"lattice_angstrom": [[12.003, 0.44, -0.043], [0.44, 11.755, 0.016], [-0.043, 0.016, 11.221]], "sites_fractional": [["O", 0.2558, 0.604, 0.9825], ["O", 0.3615, 0.6395, 0.7998], ["O", 0.0416, 0.2529, 0.6946], ["O", 0.463, 0.2058, 0.2386], ["O", 0.6845, 0.7941, 0.0442], ["O", 0.503, 0.995, 0.1595], ["O", 0.4676, 0.0213, 0.6676], ["Si", 0.1838, 0.587, 0.1006], ["Si", 0.3241, 0.6788, 0.5537], ["O", 0.3409, 0.2048, 0.7265], ["Hf", 0.505, 0.5437, 0.7311], ["O", 0.0821, 0.2602, 0.1361], ["O", 0.2657, 0.1322, 0.0615], ["Si", 0.2101, 0.6958, 0.3338], ["Si", 0.4623, 0.07, 0.272], ["O", 0.3804, 0.3305, 0.0567], ["Hf", 0.1705, 0.0533, 0.9275], ["O", 0.95, 0.8547, 0.0189], ["O", 0.869, 0.0308, 0.9138], ["O", 0.6102, 0.0448, 0.891], ["Hf", 0.2259, 0.547, 0.792], ["Hf", 0.584, 0.9315, 0.0249], ["Hf", 0.7204, 0.1525, 0.9752], ["O", 0.7108, 0.5814, 0.112], ["O", 0.5482, 0.6079, 0.367], ["O", 0.3416, 0.2929, 0.5156], ["Hf", 0.9328, 0.6571, 0.7859], ["O", 0.9123, 0.0358, 0.2845], ["O", 0.8651, 0.7249, 0.1734], ["O", 0.0931, 0.6498, 0.8042], ["Hf", 0.8174, 0.5139, 0.5715], ["O", 0.2262, 0.2592, 0.2982], ["O", 0.5322, 0.2575, 0.6441], ["O", 0.1619, 0.455, 0.1306], ["Si", 0.0917, 0.3349, 0.7998], ["O", 0.2588, 0.0473, 0.5841], ["Hf", 0.7285, 0.3879, 0.7826], ["O", 0.9382, 0.0957, 0.5192], ["O", 0.2013, 0.397, 0.8793], ["Hf", 0.0597, 0.3652, 0.2823], ["O", 0.3681, 0.4184, 0.3271], ["O", 0.2943, 0.0126, 0.82], ["O", 0.2527, 0.7991, 0.5649], ["Si", 0.6506, 0.6865, 0.3978], ["Hf", 0.1855, 0.1075, 0.2154], ["Hf", 0.4128, 0.6957, 0.9578], ["Hf", 0.2628, 0.932, 0.4525], ["O", 0.9938, 0.2315, 0.3671], ["O", 0.9889, 0.3752, 0.8923], ["O", 0.8306, 0.5247, 0.759], ["Si", 0.9861, 0.0889, 0.3866], ["O", 0.326, 0.6489, 0.4074], ["Hf", 0.6048, 0.1154, 0.7202], ["Si", 0.3362, 0.0671, 0.6976], ["O", 0.7216, 0.2143, 0.8043], ["O", 0.9598, 0.427, 0.4857], ["O", 0.5398, 0.4149, 0.1744], ["O", 0.9117, 0.6379, 0.9614], ["O", 0.7609, 0.3916, 0.9713], ["O", 0.753, 0.5971, 0.4366], ["O", 0.9324, 0.4317, 0.1922], ["O", 0.0678, 0.9501, 0.8517], ["Si", 0.732, 0.7105, 0.1495], ["Hf", 0.9042, 0.0193, 0.1107], ["O", 0.4517, 0.8502, 0.9692], ["O", 0.0811, 0.0298, 0.0956], ["O", 0.8658, 0.1912, 0.0707], ["O", 0.1116, 0.4419, 0.6964], ["O", 0.6728, 0.7501, 0.2721], ["O", 0.1159, 0.0411, 0.3695], ["Hf", 0.0852, 0.539, 0.5362], ["Si", 0.2851, 0.3423, 0.395], ["O", 0.4494, 0.6478, 0.5967], ["O", 0.4695, 0.6069, 0.101], ["O", 0.1058, 0.638, 0.3907], ["O", 0.9447, 0.6219, 0.6008], ["O", 0.235, 0.5884, 0.6062], ["O", 0.385, 0.4266, 0.7054], ["Si", 0.9511, 0.7186, 0.0645], ["O", 0.0751, 0.6752, 0.1103], ["O", 0.6345, 0.7856, 0.4955], ["Hf", 0.9124, 0.3495, 0.0434], ["O", 0.7341, 0.0179, 0.0918], ["Si", 0.4923, 0.2918, 0.1335], ["O", 0.678, 0.021, 0.6078], ["O", 0.5778, 0.4184, 0.8557], ["O", 0.8942, 0.8241, 0.7908], ["O", 0.546, 0.0488, 0.3831], ["O", 0.1661, 0.4163, 0.423], ["Hf", 0.4357, 0.5525, 0.2679], ["Hf", 0.9463, 0.2614, 0.5579], ["Si", 0.9431, 0.9166, 0.8772], ["Hf", 0.5589, 0.9391, 0.5149], ["O", 0.3299, 0.0428, 0.2979], ["Hf", 0.2227, 0.3062, 0.0312], ["O", 0.2028, 0.8293, 0.3174], ["O", 0.2622, 0.6294, 0.2109], ["O", 0.1391, 0.2143, 0.8871], ["O", 0.5556, 0.6227, 0.8934], ["O", 0.5931, 0.2393, 0.0508], ["Hf", 0.6069, 0.4958, 0.0229], ["O", 0.4183, 0.8858, 0.4561], ["Si", 0.4012, 0.299, 0.6472], ["O", 0.6516, 0.4991, 0.6519], ["O", 0.8077, 0.3381, 0.6181]]}, "run_times": ["r²SCAN and HSE06 on the channel's crystal in our DFT code (8 atoms): 46 s on 16 vCPUs (Intel Xeon).", "melt, quench and vibrations of the glass with PET-MAD, 6 runs (105 atoms): 1,187 to 1,259 s each on 4 vCPUs (Intel Xeon).", "r²SCAN relaxation of the glass in our DFT code, 6 runs (105 atoms): 178 to 429 s each on 16 vCPUs (AMD EPYC, Intel Xeon).", "levels of the glass in our DFT code, once with HSE06 and twice with dielectric-dependent PBE0, 6 runs (105 atoms): 356 to 573 s each on 16 vCPUs (AMD EPYC, Intel Xeon).", "melt and quench of the insulator on the channel with PET-MAD, 10 runs (235 atoms): 519 to 1,441 s each on 16 vCPUs (AMD EPYC, Intel Xeon).", "r²SCAN relaxation of the stack in our DFT code, 10 runs (235 atoms): 245 to 468 s each on 16 vCPUs (AMD EPYC, Intel Xeon)."]}